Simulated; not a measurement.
{"formula": "Y2ZrAlN", "space_group": "P4/mmm", "property": "electric field gradients and quadrupole couplings", "method": {"name": "r²SCAN", "program": "dft", "known_error": "In our tests on 74 crystals, 83 quadrupole couplings of various elements lay typically 10% from the measured ones, and within 25% four times in five, though small ones can be far off."}, "notes": ["The gradients are for atoms at rest. Vzz is the tensor's principal value of largest size. A coupling is the size of eQVzz/h, for the isotope's tabulated quadrupole moment Q (Stone, IAEA, INDC(NDS)-0833, 2021)."], "caution": "Some of these results are doubtful; see the notes after them.", "structure": {"cell": {"a": 4.756, "c": 4.471}, "sites": [["Y", "2e", 0, 0.5, 0.5], ["Zr", "1a", 0, 0, 0], ["Al", "1c", 0.5, 0.5, 0], ["N", "1b", 0, 0, 0.5]], "relaxed_in": "r²SCAN", "starting_structure": "a calculated one from the Alexandria database"}, "values": {"sites": {"Y": {"Vzz_1e21_V_per_m2": -13.2, "asymmetry": 0.34}, "Zr": {"Vzz_1e21_V_per_m2": -22.6, "asymmetry": 0.0, "isotope": "91Zr", "quadrupole_coupling_size_MHz": 96.3, "highest_NQR_line_MHz": 28.9}, "Al": {"Vzz_1e21_V_per_m2": -0.8, "asymmetry": 0.0, "Vzz_axis": "along c", "isotope": "27Al", "quadrupole_coupling_size_MHz": 2.85, "highest_NQR_line_MHz": 0.855}, "N": {"Vzz_1e21_V_per_m2": -1.1, "asymmetry": 0.0, "isotope": "14N", "quadrupole_coupling_size_MHz": 0.544, "highest_NQR_line_MHz": 0.408}}}, "ground_state": {"method": "r²SCAN", "program": "dft", "energy_above_hull_meV_per_atom": 88, "magnetic_order": "none"}, "notes_on_the_results": {"notes": ["By Löwdin's projections, Al's p orbital along the axis of Vzz holds 0.89 electrons, and the two across it 0.85 each on average. These counts move charge from anions to cations, so they compare only between sites with like neighbours, and to about 0.03 electron. In our tests an imbalance of under 0.2 electron followed the gradient poorly.", "At Y, Zr and N, a coarser mesh of k-points may change the gradient by up to a quarter, or by 0.04 × 10²¹ V/m² where it is small."]}, "run_times": {"this_property": ["r²SCAN single point with electric field gradients, 2 runs (5 atoms): 15 s (1,792 k-points) and 20 s (3,744 k-points) on 4 vCPUs (AMD EPYC).", "r²SCAN single point (5 atoms, 864 k-points): 10 s on 4 vCPUs (AMD EPYC).", "Together these used 3.0 vCPU-minutes."]}}